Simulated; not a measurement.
{"formula": "Pb2CuPuS5", "space_group": "Cmc2_1", "property": "relaxed structure and formation energy", "method": {"name": "r²SCAN", "program": "dft", "known_error": "On compounds of Pa to Cm in our tests, with or without rVV10, it missed over 50 measured formation enthalpies by 0.07 to 0.08 eV per atom and 147 volumes by 2.2% on average."}, "notes": ["A learned potential took the relaxation's first steps, and DFT finished it. No distortion of lower symmetry was looked for, except any that an order of spins or orbitals brings, so the crystal may be unstable against one.", "The values with spin–orbit coupling rest on a further run, with no atom moved and the spins started along c. All the others leave it out. With Pa to Cm we haven't tested the coupling's effect on the formation energy against measurement, and it can differ much between functionals and between programs.", "The hull is built from a list of measured and predicted phases of these elements, in the same method. Most of those were relaxed by a learned potential and then loosely by DFT, which in a few left the potential's cell as it was.", "In our tests the cohesive energies of 22 transition metals missed by 0.4 eV per atom on average, and a compound carries its elements' errors in proportion.", "In our tests the cohesive energies of Th to Cm missed by up to 1 eV per atom.", "Without spin–orbit coupling, which lowers free atoms of Tl, Pb, Bi and Po, the cohesive energy is too high.", "The density takes Pu's mass number as 244.", "The states at the Fermi level are averaged over about 0.1 eV.", "A label such as Pb1 counts that element's sites, in the structure's order.", "Our list of phases has no other structure of this formula, so none was compared.", "A partly filled 5f shell has several states in r²SCAN, and a calculation can end in one that is up to 0.1 eV per atom above the lowest, with another gap and another ranking of the magnetic orders.", "The moments on plutonium are the spins alone, without the orbital moment, which opposes the spin and is usually as large or larger. The real moments on plutonium, and their order, may be quite different, or they may vanish.", "Plutonium has no stable isotope, so this crystal is radioactive.", "r²SCAN puts the filled 5f levels of plutonium too high and the empty ones too low, which can close a gap.", "r²SCAN can give a metal moments that are too large, or that the real one lacks, and can choose the wrong order."], "caution": "Some of these results are doubtful; see the notes after them.", "structure": {"cell": {"a": 3.994, "b": 16.967, "c": 12.495}, "sites": [["Pb", "4a", 0, 0.097, 0], ["Pb", "4a", 0, 0.1195, 0.3367], ["Cu", "4a", 0, 0.4384, 0.2318], ["Pu", "4a", 0, 0.1983, 0.6374], ["S", "4a", 0, 0.0406, 0.646], ["S", "4a", 0, 0.2909, 0.9949], ["S", "4a", 0, 0.3065, 0.2783], ["S", "4a", 0, 0.3546, 0.6599], ["S", "4a", 0, 0.4983, 0.8915]], "relaxed_in": "r²SCAN", "before_relaxation": {"source": "a calculated one from the Alexandria database", "space_group": "Cmc2_1", "cell": {"a": 3.966, "b": 17.019, "c": 12.699}, "sites": [["Pb", "4a", 0, 0.0936, 0], ["Pb", "4a", 0, 0.1202, 0.3387], ["Cu", "4a", 0, 0.4333, 0.2289], ["Pu", "4a", 0, 0.2021, 0.635], ["S", "4a", 0, 0.0495, 0.6352], ["S", "4a", 0, 0.2866, 0.9955], ["S", "4a", 0, 0.3017, 0.2727], ["S", "4a", 0, 0.3571, 0.6587], ["S", "4a", 0, 0.4989, 0.8843]]}}, "values": {"formation_energy_eV_per_atom": -0.907, "energy_above_hull_meV_per_atom": 65, "cohesive_energy_eV_per_atom": 3.97, "band_gap_eV": 0.0, "states_at_fermi_level_per_eV_per_atom": 0.4, "unenhanced_sommerfeld_coefficient_mJ_per_K2_per_mol_of_atoms": 0.94, "density_g_per_cm3": 6.92, "volume_Å3_per_atom": 23.52, "magnetic_order": "antiferromagnetic", "kind_of_order_is_decided_in_this_method": false, "net_moment_μB_per_formula_unit": 0.0, "formation_energy_with_spin_orbit_eV_per_atom": -0.865, "band_gap_with_spin_orbit_eV": 0.0, "states_at_fermi_level_with_spin_orbit_per_eV_per_atom": 0.37, "dimensions_of_bonding": 3, "is_polar": true, "nearest_neighbours_Å": {"Cu–S": 2.27, "Pu–S": 2.66, "Pb–S": 2.91}, "neighbours": {"Pb1": "6 S (4 at 2.94, 1 at 2.96 and 1 at 3.29 Å) [2 more S at 3.79 Å]", "Pb2": "7 S at 2.91 to 3.26 Å [1 more S at 3.61 Å]", "Cu": "4 S (1 at 2.27, 2 at 2.29 and 1 at 2.31 Å) and 2 Pu at 3.28 Å [CuS₄ tetrahedron, angles 104 to 121°]", "Pu": "6 S (2 at 2.66, 1 at 2.67 and 3 at 2.68 Å) and 2 Cu at 3.28 Å [PuS₆ octahedron, angles 83 to 97°]", "S1": "2 Cu at 2.29 Å (121° apart), 1 Pu at 2.68 Å and 1 Pb at 2.96 Å", "S2": "2 Pu at 2.68 Å (96° apart) and 3 Pb (2 at 3.19 and 1 at 3.29 Å)", "S3": "1 Cu at 2.31 Å, 2 Pu at 2.66 Å and 1 Pb at 3.26 Å", "S4": "1 Pu at 2.67 Å and 4 Pb (2 at 2.94 and 2 at 3.01 Å)", "S5": "1 Cu at 2.27 Å and 4 Pb (2 at 2.91 and 2 at 2.94 Å)"}, "shortest_distances_of_other_pairs_Å": {"Pb–Cu": 3.89, "Pb–Pu": 3.99, "Pb–Pb": 3.99, "Cu–Cu": 3.99, "Pu–Pu": 3.99}, "lowest_mixture_of_other_formulas": [{"formula": "PbS", "space_group": "Fm-3m", "share_of_atoms": 0.444, "formation_energy_eV_per_atom": -0.666}, {"formula": "Pu3S5", "space_group": "Pnma", "share_of_atoms": 0.222, "formation_energy_eV_per_atom": -2.052, "structure_is_by_analogy": true}, {"formula": "CuS", "space_group": "R-3m", "share_of_atoms": 0.222, "formation_energy_eV_per_atom": -0.293, "structure_is_from": "our own calculations"}, {"formula": "PuS3", "space_group": "P2_1/m", "share_of_atoms": 0.111, "formation_energy_eV_per_atom": -1.395, "structure_is_by_analogy": true}], "energy_above_that_mixture_meV_per_atom": 65}, "notes_on_the_results": {"notes": ["Through its 6 S, Pb1 shares edges with 4 Pb and 2 Pu, and corners with 6 Pb (Pb–S–Pb 119 to 165°), 4 Cu and 1 Pu. Through its 7 S, Pb2 shares faces with 2 Pb, edges with 2 Pb and 3 Pu, and corners with 6 Pb, 3 Cu and 2 Pu. Through its 4 S, Cu shares edges with 2 Pu, and corners with 7 Pb and 2 Cu (Cu–S–Cu 121°). Through its 6 S, Pu shares edges with 5 Pb, 2 Cu and 2 Pu, and corners with 3 Pb.", "The formation energy is relative to fcc Pb, fcc Cu, distorted δ-Pu (not its usual form, antiferromagnetic in r²SCAN, unlike the real metal) and orthorhombic S₈.", "The CuS in the mixture lies 8 meV per atom below a measured form, which is in space group P6_3/mmc (COD 9009723).", "The magnetic order is undecided, since the lowest states are too close to rank with confidence."]}, "run_times": {"relaxation_and_ground_state": ["The learned potential PET-OMat, first guess at the structure, which DFT may not use (18 atoms): 12 s on 4 vCPUs (AMD EPYC).", "r²SCAN single point (18 atoms, 24 k-points, spin-polarised): 1.8 min on 4 vCPUs (AMD EPYC).", "r²SCAN single point, 14 runs (spin-polarised): from 2.1 min (18 atoms, 120 k-points, light settings) to 31 min (36 atoms, 60 k-points, light settings) on 16 vCPUs, summing to 2.4 h.", "r²SCAN single point, 2 runs (36 atoms, 108 k-points, spin-polarised): 25 to 43 min each on 32 vCPUs.", "r²SCAN relaxation, 5 runs (spin-polarised): from 16 min (36 atoms, 60 k-points, 7 steps) to 37 min (36 atoms, 120 k-points, 4 steps) on 16 vCPUs, summing to 2.2 h.", "r²SCAN relaxation, 3 runs (spin-polarised): from 20 min (18 atoms, 120 k-points, 8 steps) to 2.5 h (36 atoms, 108 k-points, 9 steps) on 32 vCPUs (Intel Xeon), summing to 3.9 h.", "r²SCAN single point with band energies, 2 runs (18 atoms, 240 k-points, bands at 157 k-points, spin-polarised): 4.0 to 4.2 min each on 16 vCPUs (AMD EPYC).", "r²SCAN single point with density of states (18 atoms, 60 k-points, 480-point k-mesh for the density of states, spin-polarised): 4.1 min on 16 vCPUs (AMD EPYC).", "r²SCAN+SOC single point with density of states (18 atoms, 60 k-points, 480-point k-mesh for the density of states): 17 min on 16 vCPUs (AMD EPYC).", "Together these used 244 vCPU-hours."]}}